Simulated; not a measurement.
{"formula": "Mg3AgGa12", "space_group": "P4/mmm", "property": "Bader charges", "method": {"name": "r²SCAN, with Bader's analysis of the density", "program": "our DFT code", "known_error": "In our tests on over 100 crystals, our DFT code's and VASP's mean charges of an element differed by 0.01 e in the median, and by about 0.3 e at most, in perchlorates, where our DFT code's match a calculation with all the electrons."}, "notes": ["Sites are numbered by element in the order of the structure's list, and are given only where an element's atoms differ by 0.05 e or more.", "A Bader charge is not an oxidation state: in a salt it's usually smaller, and in an alloy it also counts how the atoms share the space.", "Our own script averages the atoms' charges, and gives any maximum of the density on a bond between two like atoms of a non-metal or metalloid to those atoms.", "Electrons between the atoms, as in an electride, count as an atom's unless the density has a maximum there."], "values": {"mean_charges_e": {"Mg": 1.58, "Ag": -0.17, "Ga": -0.38}, "charges_of_unlike_sites_e": {"Ga1": -0.53, "Ga2": 0.0, "Ga3": -0.52, "Ga4": -0.53, "Ga5": -0.22}, "mean_basin_volumes_Å3": {"Mg": 6.3, "Ag": 18.4, "Ga": 20.6}}, "structure": {"cell": {"a": 4.138, "c": 16.617}, "sites": [["Mg", "1a", 0, 0, 0], ["Mg", "2g", 0, 0, 0.2512], ["Ag", "1b", 0, 0, 0.5], ["Ga", "1c", 0.5, 0.5, 0], ["Ga", "1d", 0.5, 0.5, 0.5], ["Ga", "2h", 0.5, 0.5, 0.2506], ["Ga", "4i", 0, 0.5, 0.1256], ["Ga", "4i", 0, 0.5, 0.3778]], "relaxed_in": "r²SCAN", "starting_structure": "a calculated one from the Alexandria database"}, "ground_state": {"method": "r²SCAN", "program": "our DFT code", "energy_above_hull_meV_per_atom": 93, "magnetic_order": "none"}, "run_times": {"this_property": ["Our DFT code, r²SCAN single point with Bader charges (16 atoms, 768 k-points): 21 s on 16 vCPUs (AMD EPYC)."]}}